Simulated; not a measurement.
{"formula": "NaLaScNbO6", "space_group": "C2/m", "property": "band gap", "method": {"name": "HSE06, without phonons or spin–orbit coupling, but for the values that name the coupling", "program": "dft"}, "notes": ["HSE06's band edges were sought on its k-mesh, at points where the ground state's bands lie at or near their edges, and where its own levels pointed to a narrower gap. So a place that symmetry doesn't fix is usually taken from those bands, and is only rough.", "Coordinates of k are in the reciprocal axes of the conventional cell."], "structure": {"cell": {"a": 7.925, "b": 8.019, "c": 8.026, "beta": 90.11}, "sites": [["Na", "4g", 0, 0.247, 0], ["La", "4h", 0, 0.2455, 0.5], ["Sc", "4i", 0.2517, 0, 0.7553], ["Nb", "4i", 0.2491, 0, 0.2351], ["O", "4i", 0.008, 0, 0.2022], ["O", "4i", 0.1885, 0, 0.4984], ["O", "4i", 0.3086, 0, 0.0083], ["O", "4i", 0.4939, 0, 0.3163], ["O", "8j", 0.2515, 0.2431, 0.2758]], "relaxed_in": "r²SCAN", "starting_structure": "a calculated one from the Materials Project"}, "values": {"band_gap_eV": 4.67, "gap_type": "indirect", "valence_top_at": "near k = (0, 0.8, 0)", "conduction_bottom_at": "zone-boundary point k = (0, 0, 0.5)", "least_direct_gap_eV": 4.72, "least_direct_gap_at": "zone-boundary point k = (0, 0, 0.5)", "band_gap_with_spin_orbit_eV": 4.67}, "ground_state": {"method": "r²SCAN", "program": "dft", "energy_above_hull_meV_per_atom": 0, "band_gap_eV": 3.57, "magnetic_order": "none"}, "notes_on_the_results": {"notes": ["Spin–orbit coupling doesn't change the gap in r²SCAN on this structure, and so is taken not to change HSE06's."], "on_the_method": {"known_error": "In our tests on 35 oxides of early transition metals to which it gave over 4 eV, HSE06's gap was always wider than the measured one, mostly an edge of absorption, by 1.0 eV on average."}}, "run_times": {"this_property": ["HSE06 single point with band energies (20 atoms, 30 k-points, bands at 6 k-points): 99 s on 16 vCPUs (Intel Xeon).", "r²SCAN+SOC single point with band energies (20 atoms, 32 k-points, with a search for the band edges over many further k-points): 32 s on 16 vCPUs (Intel Xeon).", "Together these used 35 vCPU-minutes.", "Of these, the runs added for a study of the band edges with spin–orbit coupling (methods run: r²SCAN+SOC) used 8.5 vCPU-minutes.", "A calculation may also rest on runs that weren't added for it."]}}